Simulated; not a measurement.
{"formula": "CsRbWS4", "space_group": "P2_1/m", "property": "refractive index and optical absorption", "method": {"name": "r²SCAN+rVV10 by independent particles, moved to HSE06's gap, without excitons, local fields, phonons or spin–orbit coupling", "program": "dft", "known_error": "In our tests on 54 crystals with direct gaps over 1.2 eV, it missed the refractive index measured below the gap by 3% on average, while Abbe numbers were about a quarter too high, and absorption near the edge was often only half the measured."}, "notes": ["If p, d or f levels of W form a band edge, spin–orbit coupling mixes them, which can brighten a weak or forbidden transition, though not one that parity forbids, and can shrink the spread between polarisations.", "The onsets share the error of HSE06's gap. In our tests on 150 semiconductors to which it gave 1 to 4 eV, HSE06 missed the measured gap by 0.3 eV on average, and was up to about 1 eV too narrow in ionic ones.", "Coordinates of k are in the reciprocal axes of the conventional cell.", "The remaining notes are on the crystal's structure and ground state.", "The gap in r²SCAN+rVV10 is typically 20 to 30% too narrow, by our tests."], "structure": {"cell": {"a": 6.677, "b": 7.062, "c": 10.007, "beta": 111.05}, "sites": [["Cs", "2e", 0.1163, 0.25, 0.3883], ["Rb", "2e", 0.2972, 0.25, 0.9892], ["W", "2e", 0.6596, 0.25, 0.7727], ["S", "2e", 0.8137, 0.25, 0.0086], ["S", "2e", 0.9044, 0.25, 0.674], ["S", "4f", 0.4567, -0.001, 0.7049]], "relaxed_in": "r²SCAN+rVV10", "starting_structure": "a calculated one from the Alexandria database"}, "values": {"refractive_index_at_long_wavelengths": 2.16, "electronic_permittivity": 4.68, "refractive_index_at_589_nm": 2.32, "refractive_index_at_589_nm_by_polarisation": {"at 34° from c": 2.29, "at 13° from a": 2.34, "along b": 2.35}, "birefringence_at_long_wavelengths": 0.036, "birefringence_at_589_nm": 0.055, "abbe_number": 8.1, "onset_of_direct_absorption_at_1_per_μm_eV": 3.04, "onset_above_band_gap_eV": 0.04, "onset_of_direct_absorption_at_10_per_μm_eV": 3.26, "direct_absorption_at_589_nm_per_μm": 0, "efficiency_of_an_ideal_solar_cell_0.5_μm_thick_by_direct_absorption_percent": 4.0}, "ground_state": {"method": "r²SCAN+rVV10", "program": "dft", "energy_above_hull_meV_per_atom": 5, "magnetic_order": "none"}, "notes_on_the_results": {"notes": ["Every transition is moved up by 0.59 eV, which makes the least direct gap 3.02 eV, as in HSE06. That is also its band gap, to within 0.02 eV.", "The transition across r²SCAN+rVV10's least direct gap, at a point near k = (0.47, 0, −0.43), is weak: its Kane energy 2|p|²/m is 0.58 eV, as a mean over polarisations. That is summed over the 2 transitions within about 0.03 eV of the lowest. The first transition at that point whose mean Kane energy is 1 eV or more lies 0.37 eV higher.", "Some polarisation reaches 1 per μm at 3.02 eV, and at 3.21 eV all of them do, a spread of 0.20 eV. The first polarisation lies along b and the last at 42° from c, 90° apart.", "Up to 10 eV, the mean ε₂, smoothed by 0.1 eV, has peaks of 6.6 at 3.6 eV, 8.2 at 4.8 eV, 3.6 at 5.9 eV and 5.7 at 7.4 eV.", "Sunlight (AM1.5G) offers 1.8 mA/cm² above the band gap of 3.00 eV, of which a film 500 nm thick on a mirror, with no reflection at its front, absorbs 1.6. With only the radiative loss of a perfect absorber with that gap, a film's efficiency would be 4.0%."]}, "run_times": {"this_property": ["HSE06 single point with band energies (14 atoms, 24 k-points, bands at 6 k-points): 12 s on 16 vCPUs (AMD EPYC).", "r²SCAN+rVV10 single point with independent-particle optics (14 atoms, 36 k-points, 143 bands, k·p interpolation between the k-points): 91 s on 4 vCPUs (Intel Xeon).", "r²SCAN+rVV10 single point with independent-particle optics (14 atoms, 36 k-points, 1 k-point for the optics, 38 empty bands): 58 s on 4 vCPUs (Intel Xeon).", "Together these used 13 vCPU-minutes."]}}